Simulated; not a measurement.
{"formula": "CsB9H14", "space_group": "P-1", "property": "band gap under pressure", "method": {"name": "r²SCAN, from cells of slightly less and more volume with the shape and atoms relaxed, at 0 K", "program": "dft", "known_error": "In our tests of r²SCAN on nine mostly stiff crystals without moments, the gap's dE/d ln V was on average 1.0 eV from the measured one and its dE/dP 7 meV per GPa, though a soft crystal's error per GPa can be many times that."}, "notes": ["The remaining notes are on the crystal's structure and ground state.", "The gap in r²SCAN is typically 20 to 30% too narrow, by our tests."], "caution": "Some of these results are doubtful; see the notes after them.", "structure": {"cell": {"a": 5.717, "b": 8.786, "c": 9.808, "alpha": 87.53, "beta": 83.55, "gamma": 81.73}, "sites": [["Cs", "2i", 0.0887, 0.2814, 0.2844], ["B", "2i", 0.1127, 0.1405, 0.7712], ["B", "2i", 0.1391, 0.3148, 0.8521], ["B", "2i", 0.177, 0.3044, 0.6691], ["B", "2i", 0.2571, 0.1292, 0.9183], ["B", "2i", 0.2838, 0.1142, 0.6148], ["B", "2i", 0.3508, 0.9951, 0.7698], ["B", "2i", 0.3819, 0.3851, 0.7531], ["B", "2i", 0.4062, 0.296, 0.9179], ["B", "2i", 0.4655, 0.2757, 0.5813], ["H", "2i", 0.0305, 0.6058, 0.0946], ["H", "2i", 0.0782, 0.9013, 0.2215], ["H", "2i", 0.1806, 0.0809, 1.0268], ["H", "2i", 0.0342, 0.3855, 0.6084], ["H", "2i", 0.199, 0.0683, 0.5213], ["H", "2i", 0.2959, 0.8679, 0.785], ["H", "2i", 0.3385, 0.7318, 0.3821], ["H", "2i", 0.4505, 0.3592, 0.0145], ["H", "2i", 0.4166, 0.5158, 0.7409], ["H", "2i", 0.4303, 0.688, 0.1827], ["H", "2i", 0.4604, 0.3369, 0.4699], ["H", "2i", 0.4401, 0.0028, 0.2321], ["H", "2i", 0.5081, 0.1192, 0.5806], ["H", "2i", 0.482, 0.1473, 0.9281]], "relaxed_in": "r²SCAN", "starting_structure": "a measured one from the Crystallography Open Database"}, "values": {"gap_slope_with_pressure_meV_per_GPa": null, "gap_slope_with_log_volume_eV": null, "least_direct_gap_slope_with_log_volume_eV": null, "hydrostatic_bulk_modulus_GPa": null}, "ground_state": {"method": "r²SCAN", "program": "dft", "energy_above_hull_meV_per_atom": 71, "band_gap_eV": 4.06, "magnetic_order": "none"}, "notes_on_the_results": {"notes": ["Under pressure the cell's shape doesn't follow smoothly, so the numbers that follow may be far off, and don't count as results. With 2% less and more volume (steps of 0.02 in ln V), and the shape and atoms relaxed, the pressure changes by +0.18 and −0.14 GPa, which is a bulk modulus of 8.1 GPa. Each 1% of volume changes a by 0.68%, b by −0.01% and c by 0.26%, and the angles too. The r²SCAN gap changes by +15 meV when squeezed and by −14 meV when stretched, so dE/d ln V is −0.74 eV and dE/dP is 91.6 meV per GPa. The least direct gap changes by +21 meV when squeezed and by −17 meV when stretched, so its dE/d ln V is −0.95 eV and its dE/dP is 118.3 meV per GPa."]}, "run_times": {"this_property": ["r²SCAN relaxation in a fixed cell, 11 runs (48 atoms, 84 k-points): from 14 s (1 step) to 50 s (8 steps) on 16 vCPUs (AMD EPYC), summing to 6.8 min.", "r²SCAN single point with band energies, 3 runs (48 atoms, 24 k-points, bands at 39 k-points): 9 to 10 s each on 16 vCPUs (AMD EPYC), summing to 28 s.", "Together these used 1.9 vCPU-hours."]}}